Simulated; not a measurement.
{"formula": "Tm2(C2O4)3·6H2O", "space_group": "P-1", "property": "orbital make-up of the electronic states", "method": {"name": "r²SCAN+rVV10, with Löwdin's projections of the states", "program": "our DFT code", "known_error": "In our tests on 61 crystals, our DFT code and VASP agreed within 0.05 eV on a centre and 1 point on a share nine times in ten, but another choice of orbitals often changes a share by 10 to 60% of itself, and typically moves a centre by 0.1 eV, or by 0.3 for an early metal's d and 0.7 for a metal's p."}, "notes": ["Our DFT code projects the states on free atoms' orbitals, made orthogonal by Löwdin's method, and our own script averages over energy, so counts and shares are approximate.", "A shell's centre is the mean energy of the middle 80% of its filled states, over all its element's atoms, and its marks are the means around their 10% and 90% points. Its count includes its share of the bonds, so a formally empty shell has one too.", "Energies are from the valence-band top, and states are counted down to −12 eV. A shell may have gaps between its marks, so its centre is a mean and needn't be a level. Weight in a distant band can pull a mark far out, and the centre too.", "The shares of the highest filled and the lowest empty state are means over any states that are degenerate with them. Those within 0.3 eV can differ, since a flatter band nearby can outweigh that state.", "The rest of the states lies in shells that aren't named, such as most elements' outer s, or in no orbital, as between the atoms. Most metals' empty p shells aren't projected on, so their neighbours' counts and shares take in part of that weight.", "The d shell of Tm is wide enough to take in part of the neighbours' states, so its weight in the filled states can be too high.", "The remaining notes are on the crystal's structure and ground state.", "Tm is calculated as trivalent, with its 4f electrons held in the core, so their moment and levels are left out. Its PAW file is pslibrary's, regenerated with an added f projector that was set by agreement with VASP.", "Tm's empty 4f level may really lie below the conduction band, and narrow the gap.", "The gap in r²SCAN+rVV10 is usually too narrow, unless a real 4f level lies inside it."], "caution": "Some of these results are doubtful; see the notes after them.", "structure": {"cell": {"a": 6.208, "b": 6.508, "c": 9.219, "alpha": 76.99, "beta": 81.65, "gamma": 80.36}, "sites": [["Tm", "2i", 0.1961, 0.2051, 0.1967], ["H", "2i", 0.1395, 0.5468, 0.6358], ["H", "2i", 0.1483, 0.4393, 0.806], ["H", "2i", 0.2975, 0.5883, 0.3735], ["H", "2i", 0.422, 0.6952, 0.4616], ["H", "2i", 0.3379, -0.0058, 0.7323], ["H", "2i", 0.4351, 0.1207, 0.8309], ["C", "2i", 0.0842, 0.8991, 0.0193], ["C", "2i", 0.0901, 0.036, 0.5338], ["C", "2i", 0.4785, 0.4656, 0.9293], ["O", "2i", 0.0484, 0.5134, 0.7327], ["O", "2i", 0.0707, 0.744, 0.9631], ["O", "2i", 0.0948, 0.9705, 0.6726], ["O", "2i", 0.2179, 0.1502, 0.4476], ["O", "2i", 0.2216, 0.9082, 0.1031], ["O", "2i", 0.2842, 0.6432, 0.4645], ["O", "2i", 0.3511, 0.3271, 0.95], ["O", "2i", 0.4294, 0.4484, 0.1937], ["O", "2i", 0.4726, 0.0123, 0.7702]], "relaxed_in": "r²SCAN+rVV10", "starting_structure": "a measured one from the Crystallography Open Database"}, "values": {"filled_shells": {"Tm 5d": {"electrons_per_atom": 1.2, "centre_eV": -4.0, "lower_mark_eV": -7.5, "upper_mark_eV": -1.1}, "H 1s": {"electrons_per_atom": 0.4, "centre_eV": -6.86, "lower_mark_eV": -7.8, "upper_mark_eV": -4.1}, "C 2p": {"electrons_per_atom": 1.9, "centre_eV": -6.25, "lower_mark_eV": -10.5, "upper_mark_eV": -2.6}, "O 2p": {"electrons_per_atom": 4.8, "centre_eV": -3.38, "lower_mark_eV": -7.3, "upper_mark_eV": -0.8}}, "shares_within_0.3_eV_of_the_valence_band_top_percent": {"O 2p": 79, "C 2p": 10, "Tm 5d": 1, "H 1s": 1, "the rest": 9}, "shares_within_0.3_eV_of_the_conduction_band_bottom_percent": {"C 2p": 48, "O 2p": 44, "Tm 5d": 3, "H 1s": 2, "the rest": 4}, "shares_of_the_highest_filled_state_percent": {"O 2p": 79, "C 2p": 10, "Tm 5d": 1, "the rest": 9}, "shares_of_the_lowest_empty_state_percent": {"C 2p": 47, "O 2p": 43, "H 1s": 3, "Tm 5d": 2, "the rest": 5}}, "ground_state": {"method": "r²SCAN+rVV10", "program": "our DFT code", "energy_above_hull_meV_per_atom": 21, "magnetic_order_without_4f_moments": "none"}, "notes_on_the_results": {"notes": ["What a shell has below the lowest energy that is counted, as in the 2s bands of N, O and F, is left out, so its count can be short. That limit may run through a band here, so the marks and centres of C 2p may depend on it.", "The remaining notes are on the crystal's structure and ground state.", "Its volume ends 7% smaller than in the measured structure from which it began. The calculation leaves out thermal and zero-point expansion."]}, "run_times": {"this_property": ["Our DFT code, r²SCAN+rVV10 single point with density of states (38 atoms, 48 k-points, 567-point k-mesh for the density of states): 79 s on 16 vCPUs (AMD EPYC)."]}}